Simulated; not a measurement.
{"formula": "C12H14N2O7S", "space_group": "P-1", "property": "spin–orbit splittings at the band edges", "method": {"name": "r²SCAN with spin–orbit coupling", "program": "dft", "known_error": "In our tests on 11 semiconductors with no atom heavier than tellurium, r²SCAN's split-off energies were typically 5% under the measured ones (in Carrier and Wei, arXiv:cond-mat/0403409), while its gaps are usually too narrow, and its spin splittings have had only one test against measurement (Sakano et al., arXiv:1205.3005)."}, "notes": ["The bands, and so the gap, were made self-consistent with spin–orbit coupling, with no atom moved.", "The crystal has an inversion, which with time reversal keeps every level twofold, so no band's spins are split.", "Coordinates of k are in the reciprocal axes of the conventional cell.", "The remaining notes are on the crystal's structure and ground state.", "In a crystal of molecules, the gap in r²SCAN+rVV10 was typically 35 to 45% narrower than by G₀W₀ in our tests."], "values": {"r²SCAN_gap_without_the_coupling_eV": 2.52, "r²SCAN_gap_with_the_coupling_eV": 2.52, "valence_top_at": "near k = (0, 0.04, −0.33)", "conduction_bottom_at": "near k = (0.33, 0.5, 0.17)", "valence_spin_splitting_meV": 0, "valence_spin_splitting_coefficient_α_eV_Å": 0, "conduction_spin_splitting_meV": 0, "conduction_spin_splitting_coefficient_α_eV_Å": 0}, "structure": {"cell": {"a": 6.946, "b": 8.349, "c": 12.105, "alpha": 78.61, "beta": 75.68, "gamma": 79.82}, "sites": [["C", "2i", 0.1522, -0.0014, 0.1011], ["C", "2i", 0.2233, 0.2506, 0.9814], ["C", "2i", 0.2196, 0.0331, 0.5849], ["C", "2i", 0.2293, 0.8371, 0.4529], ["C", "2i", 0.2386, 0.19, 0.6021], ["C", "2i", 0.2527, 0.9075, 0.0133], ["C", "2i", 0.2512, 0.0004, 0.4715], ["C", "2i", 0.2914, 0.3115, 0.5092], ["C", "2i", 0.3023, 0.1247, 0.3782], ["C", "2i", 0.3249, 0.1672, 0.8914], ["C", "2i", 0.3245, 0.2775, 0.3967], ["C", "2i", 0.3376, 0.9976, 0.9063], ["H", "2i", 0.0213, 0.4608, 0.2368], ["H", "2i", 0.0593, 0.2323, 0.1451], ["H", "2i", 0.0796, 0.9439, 0.1864], ["H", "2i", 0.195, 0.5646, 0.7639], ["H", "2i", 0.1632, 0.8166, 0.6463], ["H", "2i", 0.2012, 0.3829, 0.9764], ["H", "2i", 0.2109, 0.2149, 0.6896], ["H", "2i", 0.23, 0.6781, 0.1106], ["H", "2i", 0.2342, 0.7122, 0.3341], ["H", "2i", 0.3057, 0.4326, 0.5237], ["H", "2i", 0.3236, 0.1, 0.2914], ["H", "2i", 0.359, 0.6814, 0.9686], ["H", "2i", 0.3945, 0.2368, 0.8105], ["H", "2i", 0.4124, 0.9305, 0.836], ["O", "2i", 0.054, 0.5909, 0.8011], ["O", "2i", 0.169, 0.9179, 0.6769], ["O", "2i", 0.1869, 0.7235, 0.5328], ["O", "2i", 0.2065, 0.5574, 0.2797], ["O", "2i", 0.2578, 0.8233, 0.3431], ["O", "2i", 0.4358, 0.3562, 0.174], ["O", "2i", 0.4474, 0.4963, 0.7034], ["N", "2i", 0.1409, 0.1631, 0.0817], ["N", "2i", 0.2622, 0.7413, 0.0293], ["S", "2i", 0.3888, 0.4322, 0.2775]], "relaxed_in": "r²SCAN+rVV10", "starting_structure": "a measured one from the Crystallography Open Database"}, "ground_state": {"method": "r²SCAN+rVV10", "program": "dft", "energy_above_hull_meV_per_atom": 175, "magnetic_order": "none"}, "notes_on_the_results": {"notes": ["Without the coupling, neither edge is a threefold level that lies clear of the other bands, so no split-off energy is given.", "The remaining notes are on the crystal's structure and ground state.", "Its volume ends 6% smaller than in the measured structure from which it began. The calculation leaves out thermal and zero-point expansion."]}, "run_times": {"this_property": ["r²SCAN single point, 2 runs (72 atoms): 12 s (18 k-points) and 43 s (72 k-points) on 16 vCPUs (Intel Xeon).", "r²SCAN single point with band energies, 2 runs (72 atoms, 18 k-points): 48 s (bands at 68 k-points) and 91 s (bands at 96 k-points) on 16 vCPUs (Intel Xeon).", "r²SCAN+SOC single point with band energies (72 atoms, 18 k-points, with a search for the band edges over many further k-points): 46 s on 16 vCPUs (AMD EPYC).", "Together these used 64 vCPU-minutes."]}}